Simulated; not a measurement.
{"formula": "Cd2RuF8", "space_group": "C2/m", "property": "band gap", "method": {"name": "HSE06, without phonons or spin–orbit coupling", "program": "dft", "known_error": "In our one test on a magnet of a 4d or 5d metal HSE06's gap was about 2 eV wider than the measured one, and in 44 magnetic insulators of 3d metals it missed by 0.7 eV on average."}, "notes": ["Whether the gap is direct is judged in the zone of the magnetic cell, which is twice as large as the crystal's primitive cell and folds its bands.", "Excitations within a partly filled d shell can absorb light far below this gap.", "The remaining notes are on the crystal's structure and ground state.", "r²SCAN can choose the wrong magnetic order, or give one to a crystal that really has none."], "caution": "The crystal's structure or ground state is in some doubt; see the notes after the results.", "values": {"band_gap_eV": 2.59, "gap_type": "direct", "least_direct_gap_eV": 2.59}, "structure": {"cell": {"a": 9.561, "b": 7.24, "c": 4.45, "beta": 88.96}, "sites": [["Cd", "4i", 0.3621, 0, 0.2463], ["Ru", "2a", 0, 0, 0], ["F", "4i", 0.136, 0, 0.3173], ["F", "4i", 0.4045, 0, 0.7428], ["F", "8j", 0.1136, 0.1911, 0.8233]], "relaxed_in": "r²SCAN", "starting_structure": "a calculated one from the Alexandria database"}, "ground_state": {"method": "r²SCAN", "program": "dft", "energy_above_hull_meV_per_atom": 46, "band_gap_eV": 0.79, "magnetic_order": "antiferromagnetic", "kind_of_order_is_decided_in_this_method": false}, "notes_on_the_results": {"notes": ["The remaining notes are on the crystal's structure and ground state.", "The magnetic order is undecided, since the lowest states are too close to rank with confidence.", "The ground state leaves out spin–orbit coupling, which is strong on Ru, and can change or remove the moments, and with them the order and any gap."]}, "run_times": {"this_property": ["HSE06 single point with band energies (22 atoms, 3×3×3 k-mesh, bands at 8 k-points, spin-polarised): 61 s on 16 vCPUs (Intel Xeon)."]}}